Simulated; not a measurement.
{"formula": "Zr3Pt3Sb4", "space_group": "I-43d", "property": "Mössbauer parameters", "of": {"nucleus": "121Sb"}, "method": {"name": "r²SCAN", "program": "dft", "known_error": "In our tests its isomer shifts missed 16 measured ones by 0.5 mm/s on average, and its quadrupole couplings missed 83 measured ones of various elements, three of them Sb's, by 10% in the median."}, "notes": ["The parameters are for atoms at rest. Velocities are for the γ ray of 37.13 keV. The coupling is eQVzz, for the ground level's tabulated quadrupole moment Q of −543 mb (Stone, IAEA, INDC(NDS)-0833, 2021).", "The isomer shift is against InSb, from the density at the nucleus by a straight line that is fitted to the measured shifts of 16 sites. In our tests that line put InSb itself at +0.47 mm/s, and not at zero. How well it ranks similar crystals hasn't been tested.", "Spin–orbit coupling is left out, which can move the gradients at and beside Pt and Sb. In our tests it moved some heavy elements' by next to nothing, and Bi's in Bi₂Se₃ by over half."], "caution": "The crystal's structure or ground state is in some doubt; see the notes after the results.", "structure": {"cell": {"a": 9.447}, "sites": [["Zr", "12a", 0.375, 0, 0.25], ["Pt", "12b", 0.875, 0, 0.25], ["Sb", "16c", 0.0903, 0.0903, 0.0903]], "relaxed_in": "r²SCAN", "starting_structure": "a calculated one from the Materials Project"}, "values": {"sites": {"Sb": {"isomer_shift_mm_per_s": 1.27, "quadrupole_coupling_mm_per_s": 6.63, "Vzz_1e21_V_per_m2": -15.1, "asymmetry": 0, "Vzz_axis": "along ⟨111⟩"}}}, "ground_state": {"method": "r²SCAN", "program": "dft", "energy_above_hull_meV_per_atom": 64, "magnetic_order": "none"}, "notes_on_the_results": {"notes": ["By Löwdin's projections, Sb's valence shell holds 1.61 s and 3.65 p electrons, of which the p orbital along the axis of Vzz holds 1.32 electrons, and the two across it 1.16 each on average. These counts move charge from anions to cations, so they compare only between sites with like neighbours, and to about 0.03 electron. In our tests an imbalance of under 0.2 electron followed the gradient poorly. In a few test crystals an s electron was worth about −19 mm/s of shift, and a p electron +1.", "The remaining notes are on the crystal's structure and ground state.", "Without spin–orbit coupling, a narrow gap in r²SCAN of a compound of Sb, Te, Hg or Tl can be too wide as well as too narrow."]}, "run_times": {"this_property": ["r²SCAN single point with electric field gradients (20 atoms, 5×5×5 k-mesh): 29 s on 4 vCPUs (AMD EPYC).", "r²SCAN single point (20 atoms, 5×5×5 k-mesh): 44 s on 4 vCPUs (AMD EPYC).", "Together these used 4.9 vCPU-minutes."]}}